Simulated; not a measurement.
{"formula": "Sr2Pb2EuCu3O8", "space_group": "P4/mmm", "property": "electric field gradients and quadrupole couplings", "method": {"name": "r²SCAN+U (U = 3 eV on Cu)", "program": "dft", "known_error": "In our tests on 74 crystals, none a known magnet or with a U, 83 quadrupole couplings lay typically 10% from the measured ones, but small ones can be far off, and in four salts with nearly degenerate d orbitals Fe's Mössbauer splittings were mostly 1.6 to 3 times too large."}, "notes": ["The gradients are for atoms at rest. Vzz is the tensor's principal value of largest size. A coupling is the size of eQVzz/h, for the isotope's tabulated quadrupole moment Q (Stone, IAEA, INDC(NDS)-0833, 2021). A site's number counts its element's sites in the structure's order.", "Spin–orbit coupling is left out, which can move the gradients at and beside Pb and Eu. In our tests it moved some heavy elements' by next to nothing, and Bi's in Bi₂Se₃ by over half.", "We haven't compared a gradient at Pb with measurement, so the known error doesn't cover it.", "The gradients are those of the magnetic state, whose order, uneven filling of the orbitals or slight distortion can give a site a gradient or an asymmetry that the structure's symmetry forbids. Where it makes a site's atoms differ, the largest is given. An NQR line leaves out the hyperfine field of that order, which would split it.", "The remaining notes are on the crystal's structure and ground state.", "r²SCAN puts Eu's filled 4f levels too high, which narrows the gap of a compound of divalent Eu or closes it, and its volume can be 5% too small. It also binds trivalent Eu too weakly, by about 0.6 eV for each Eu atom beyond its usual error, in our test against measurement.", "Beside the open 4f shell of trivalent Ce, Eu or Yb, the gap in r²SCAN+U usually opens at the 4f levels, and was 4 to 8 times too narrow in our tests on five oxides.", "r²SCAN+U can choose the wrong magnetic order, or give one to a crystal that really has none.", "Where Cu is beyond divalent, the gap and the moments can be false: r²SCAN with a U gave both to LaCuO₃, whose films are paramagnetic metals (Wang et al., arXiv:2504.07369, 2025)."], "caution": "The crystal's structure or ground state is in some doubt; see the notes after the results.", "values": {"sites": {"Sr": {"Vzz_1e21_V_per_m2": -1.58, "asymmetry": 0.0, "isotope": "87Sr", "quadrupole_coupling_size_MHz": 11.6, "highest_NQR_line_MHz": 1.94}, "Pb": {"Vzz_1e21_V_per_m2": -63.3, "asymmetry": 0.0}, "Eu": {"Vzz_1e21_V_per_m2": null}, "Cu1": {"Vzz_1e21_V_per_m2": -12.6, "asymmetry": 0.0, "Vzz_axis": "along c (towards a neighbouring O)", "isotope": "63Cu", "quadrupole_coupling_size_MHz": 67.1, "highest_NQR_line_MHz": 33.6}, "Cu2": {"Vzz_1e21_V_per_m2": -9.91, "asymmetry": 0.0, "Vzz_axis": "along c", "isotope": "63Cu", "quadrupole_coupling_size_MHz": 52.7, "highest_NQR_line_MHz": 26.4}, "O1": {"Vzz_1e21_V_per_m2": 2.2, "asymmetry": 0.0, "isotope": "17O", "quadrupole_coupling_size_MHz": 1.36, "highest_NQR_line_MHz": 0.409}, "O2": {"Vzz_1e21_V_per_m2": 5.96, "asymmetry": 0.0, "isotope": "17O", "quadrupole_coupling_size_MHz": 3.69, "highest_NQR_line_MHz": 1.11}, "O3": {"Vzz_1e21_V_per_m2": 8.95, "asymmetry": 0.31, "isotope": "17O", "quadrupole_coupling_size_MHz": 5.54, "highest_NQR_line_MHz": 1.63}}}, "structure": {"cell": {"a": 3.822, "c": 15.867}, "sites": [["Sr", "2g", 0, 0, 0.2209], ["Pb", "2h", 0.5, 0.5, 0.3868], ["Eu", "1a", 0, 0, 0], ["Cu", "1b", 0, 0, 0.5], ["Cu", "2h", 0.5, 0.5, 0.1073], ["O", "2g", 0, 0, 0.3828], ["O", "2h", 0.5, 0.5, 0.2515], ["O", "4i", 0, 0.5, 0.0948]], "relaxed_in": "r²SCAN+U (U = 3 eV on Cu)", "starting_structure": "a calculated one from the Materials Project"}, "ground_state": {"method": "r²SCAN+U", "program": "dft", "energy_above_hull_meV_per_atom": 6, "magnetic_order": "antiferromagnetic"}, "notes_on_the_results": {"notes": ["In 10²¹ V/m², Vzz comes out as −8.69 (asymmetry 0.00) at Eu. That isn't given as a value, since the f shell isn't half full, and this calculation can't be relied on for which of its orbitals are filled.", "By Löwdin's projections, Cu1's d orbitals hold 9.69 electrons, and dxy + dx²−y² − (dxz + dyz)/2 − dz² is +0.25, with z along the axis of Vzz; Cu2's d orbitals hold 9.31 electrons, and dxy + dx²−y² − (dxz + dyz)/2 − dz² is −0.55, with z along the axis of Vzz. These counts move charge from anions to cations, so they compare only between sites with like neighbours, and to about 0.03 electron. A positive imbalance makes Vzz more positive, but uneven p orbitals, which aren't counted, often outweigh it.", "The remaining notes are on the crystal's structure and ground state.", "Its Eu has a moment of about 6 μB, which marks it as trivalent, or nearly so. The real trivalent ion has no moment in its ground state, since its orbital moment, which is left out here, cancels its spin. r²SCAN+U also puts its one empty majority-spin 4f level at or just above the Fermi level, which closes any real gap or makes it far too narrow.", "The electrons with a U may settle in several states, and this is the lowest that a search found in this cell.", "The ground state's band edges weren't searched for again with spin–orbit coupling, so its gap with that may be too wide."]}, "run_times": {"this_property": ["r²SCAN+U single point with electric field gradients (32 atoms, 100 k-points, spin-polarised): 84 s on 16 vCPUs (AMD EPYC).", "r²SCAN+U single point (32 atoms, 100 k-points, spin-polarised): 74 s on 16 vCPUs (AMD EPYC).", "Together these used 42 vCPU-minutes."]}}